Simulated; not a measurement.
{"formula": "YH2Br", "space_group": "P-3m1", "property": "relaxed structure and formation energy", "method": {"name": "r²SCAN+rVV10", "program": "dft", "known_error": "On layered crystals in our tests, it missed measured formation enthalpies by 0.08 eV per atom and volumes by 1.9% on average. Its competing phases and elements may have used any of our builds. Put on one zero, their energies agreed within 0.13 meV per atom in nine of ten, but about one magnetic run in fifty ended in another state."}, "notes": ["A learned potential took the relaxation's first steps, and DFT finished it. No distortion of lower symmetry was looked for, except any that an order of spins or orbitals brings, so the crystal may be unstable against one.", "The hull is built from a list of measured and predicted phases of these elements, in the same method. Most of those were relaxed by a learned potential and then loosely by DFT, which in a few left the potential's cell as it was.", "In our tests the cohesive energies of 22 transition metals missed by 0.4 eV per atom on average, and a compound carries its elements' errors in proportion.", "The formation energy leaves out zero-point energy, which matters with so much hydrogen.", "A label such as H1 counts that element's sites, in the structure's order.", "The formation energy is relative to hcp Y (ferromagnetic in r²SCAN+rVV10, unlike the real metal; the moments lower that metal by about 40 meV per Y atom), H₂ molecules and solid Br₂.", "The gap in r²SCAN+rVV10 is typically 20 to 30% too narrow, by our tests."], "structure": {"cell": {"a": 3.742, "c": 10.302}, "sites": [["Y", "2d", "1/3", "2/3", 0.1553], ["H", "2c", 0, 0, 0.1365], ["H", "2d", "1/3", "2/3", 0.9401], ["Br", "2d", "1/3", "2/3", 0.6565]], "relaxed_in": "r²SCAN+rVV10", "before_relaxation": {"source": "a calculated one from the Alexandria database", "space_group": "P-3m1", "cell": {"a": 3.76, "c": 10.592}, "sites": [["Y", "2d", "1/3", "2/3", 0.1514], ["H", "2c", 0, 0, 0.1329], ["H", "2d", "1/3", "2/3", 0.9412], ["Br", "2d", "1/3", "2/3", 0.6648]]}}, "values": {"formation_energy_eV_per_atom": -1.265, "energy_above_hull_meV_per_atom": 0, "cohesive_energy_eV_per_atom": 3.89, "band_gap_eV": 1.93, "gap_is_direct": false, "least_direct_gap_eV": 2.22, "density_g_per_cm3": 4.54, "volume_Å3_per_atom": 15.62, "magnetic_order": "none", "dimensions_of_bonding": 2, "is_polar": false, "nearest_neighbours_Å": {"Y–H": 2.17, "Y–Br": 2.9}, "neighbours": {"Y": "7 H (3 at 2.17, 1 at 2.22 and 3 at 2.37 Å) and 3 Br at 2.90 Å", "H1": "3 Y at 2.17 Å", "H2": "4 Y (1 at 2.22 and 3 at 2.37 Å)", "Br": "3 Y at 2.90 Å"}, "shortest_distances_of_other_pairs_Å": {"Y–Y": 3.74}, "lowest_mixture_of_other_formulas": [{"formula": "YH3", "space_group": "P6_3cm", "share_of_atoms": 0.5, "formation_energy_eV_per_atom": -0.739, "structure_is_from": "the Materials Project"}, {"formula": "YHBr2", "space_group": "P6_3/mmc", "share_of_atoms": 0.5, "formation_energy_eV_per_atom": -1.758, "structure_is_by_analogy": true}], "energy_above_that_mixture_meV_per_atom": -16}, "notes_on_the_results": {"notes": ["Through its 7 H and 3 Br, Y shares faces with 6 Y, and edges with 3 Y.", "The strongest bonds, judged by their lengths, form layers, and the shortest contact between those is Br–Br at 3.88 Å.", "Another structure of this formula, one built by analogy with a form of TbH₂Br, in space group R-3m, is level with the crystal, and has nearly the same volume.", "No moments survive from a start with parallel spins.", "The band gap is indirect, from Γ to K. The least direct gap lies at Γ."]}, "run_times": {"relaxation_and_ground_state": ["The learned potential PET-MAD, first guess at the structure, which DFT may not use (8 atoms): 12 s on 4 vCPUs (AMD EPYC).", "r²SCAN+rVV10 single point (8 atoms, 72 k-points, spin-polarised): 7 s on 4 vCPUs (AMD EPYC).", "r²SCAN+rVV10 relaxation (8 atoms, 72 k-points, 7 steps): 10 s on 4 vCPUs (AMD EPYC).", "r²SCAN+rVV10 relaxation (8 atoms, 400 k-points, 4 steps): 9 s on 16 vCPUs (AMD EPYC).", "r²SCAN+rVV10 single point with band energies, 2 runs (8 atoms, 72 k-points): 5 s (bands at 17 k-points) and 6 s (bands at 77 k-points) on 4 vCPUs.", "Together these used 5.1 vCPU-minutes."]}}